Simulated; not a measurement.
{"formula": "CsRb2CeCl6", "space_group": "P2_1/c", "property": "Bader charges", "method": {"name": "r²SCAN+U (U = 1 eV on Ce), with Bader's analysis of the density", "program": "our DFT code", "known_error": "In our tests on over 100 crystals, our DFT code's and VASP's mean charges of an element differed by 0.01 e in the median, and by about 0.3 e at most, in perchlorates, where our DFT code's match a calculation with all the electrons."}, "notes": ["A Bader charge is not an oxidation state: in a salt it's usually smaller, and in an alloy it also counts how the atoms share the space.", "Our own script averages the atoms' charges, and gives any maximum of the density on a bond between two like atoms of a non-metal or metalloid to those atoms.", "The remaining notes are on the crystal's structure and ground state.", "In our tests on UO₂, CeO₂ and CeF₃, the gap in r²SCAN+U was about 1 to 3 eV too narrow (against the measured gaps in Chen and Kaltsoyannis, J. Phys. Chem. C 126, 11426, 2022; Lukens et al., Chemical Science, 2023; and Itoh et al., Journal of Luminescence, 2009).", "r²SCAN+U can choose the wrong magnetic order, or give one to a crystal that really has none."], "caution": "The crystal's structure or ground state is in some doubt; see the notes after the results.", "values": {"mean_charges_e": {"Cs": 0.88, "Rb": 0.88, "Ce": 2.1, "Cl": -0.79}, "mean_basin_volumes_Å3": {"Cs": 39.1, "Rb": 29.7, "Ce": 20.1, "Cl": 38.5}}, "structure": {"cell": {"a": 7.881, "b": 8.571, "c": 13.203, "beta": 122.72}, "sites": [["Cs", "2a", 0, 0, 0], ["Rb", "4e", 0.2062, 0.0672, 0.7322], ["Ce", "2d", 0.5, 0, 0.5], ["Cl", "4e", 0.166, 0.165, 0.4553], ["Cl", "4e", 0.2469, 0.7406, 0.4014], ["Cl", "4e", 0.4218, 0.0889, 0.2771]], "relaxed_in": "r²SCAN+U (U = 1 eV on Ce)", "starting_structure": "a calculated one from the Alexandria database"}, "ground_state": {"method": "r²SCAN+U", "program": "our DFT code", "energy_above_hull_meV_per_atom": 28, "magnetic_order": "ferromagnetic", "kind_of_order_is_decided_in_this_method": false}, "notes_on_the_results": {"notes": ["The basins leave out 7% of the cell, where the density is under 0.001 electrons per bohr³.", "The remaining notes are on the crystal's structure and ground state.", "The magnetic order is undecided, since the lowest states are too close to rank with confidence. The spins lie 7.9 Å or more apart and hardly couple, so they would be paramagnetic at all but the lowest temperatures."]}, "run_times": {"this_property": ["Our DFT code, r²SCAN+U single point with Bader charges (20 atoms, 60 k-points, spin-polarised): 1.9 min on 16 vCPUs (Intel Xeon)."]}}